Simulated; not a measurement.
{"material": "amorphous SiO₂/largely crystalline HfO₂ with an oxide layer of Mg, at 3.6×10¹⁴ cations/cm²", "family": "thinner and thicker dipole layers between amorphous silica and largely crystalline hafnia", "design": {"dopant": "Mg", "codopant": null, "share": 50, "cations": 4}, "added_cations_1e14_per_cm2": {"Mg": 3.63}, "method": "Learned potentials made this structure. NEP89 quenched the two films, and PET-MAD relaxed them, and then, with every mass set to 25 u, melted the middle of the stack at 5000 K, held it at 3200 K for 4.5 ps, cooled it to 1400 K in 9 ps and then to 100 K, and relaxed it. r²SCAN at 500 eV (PAW, Γ point, dipole correction) then relaxed it for up to 12 steps, towards 0.12 eV/Å. Atoms tagged 0 stayed where the potentials put them, and those tagged 2 moved as one body. The undoped stacks' and crystalline oxides' values were calculated beforehand in the DFT code, with the same PAW files. A threshold shift is the vacuum step of a blank, which is the same stack with a layer of HfO₂, less this stack's. The blank's layer has as many cations as this one. What HSE06 adds to the blank is taken from a blank with eight. No cell was tested for whether bonds still join the silica to the hafnia.", "check_against_measurements": "At this dose the method failed its check. With La, Al and Y, mean shifts from the blank were 0.165 V off, where predicting no shift gives 0.166, though the three came out in the measured order. From the stack with no layer, which wasn't the check's zero, they were 0.05 V off. The measured values were interpolated or scaled from other doses, and the other elements and quantities are unchecked at this one. Measured with Mg alone, in other stacks: −0.2 V (Ritzenthaler et al., ICICDT 2015) and −0.5 V (Sato et al., VLSI Symposium 2008), both at unknown doses.", "limits": "There is no silicon channel, gate metal or fixed charge, and the layer was put at the interface by hand. The potentials have no explicit long-range electrostatics. PET-MAD's energies favour large dipoles more than r²SCAN's do, so it probably exaggerates differences between layers. The slab's free faces can set its gap. The melt's height is fixed by an assumed volume for each oxide, which the added thickness mostly repeats.", "note": "This is one small glass. Its step scatters from glass to glass by 0.6 to 1.2 V, depending on the layer, so only the mean of many is a prediction. A state's shares are as the DFT code divides it among the atoms, and another division would give other shares.", "zero_of_the_shifts": "The blank only adds HfO₂ to HfO₂, which should shift nothing, yet its vacuum step lies 0.21 ± 0.05 V from that of the stack with no layer, for an unknown cause. So the zero of these shifts is unsure by about that much, and those from the blank were mostly more negative than the measured ones.", "threshold_shift_of_all_cells_V": {"mean": -0.235, "standard_error": 0.078, "cells": 127, "mean_from_the_stack_with_no_layer": -0.021}, "r2SCAN": {"vacuum_step_hafnia_less_silica_eV": -1.523, "slab_gap_eV": 3.776, "highest_filled_state_shares": {"O": 0.94, "Si": 0.04, "Hf": 0.0, "Mg": 0.02}, "lowest_empty_state_shares": {"O": 0.47, "Si": 0.03, "Hf": 0.39, "Mg": 0.11}, "threshold_shift_V": 0.524, "largest_force_left_eV_per_angstrom": 0.081, "dopants": {"Mg": {"effective_coordination_number": 3.88, "oxygen_bond_angstrom": 2.008, "share_of_its_oxygens_on_Si": 0.75, "share_of_its_oxygens_on_Hf": 0.56}}, "Si_O_Si_bridges": 42, "oxygens_on_one_Si": 13, "O_O_bonds": 0}, "structure_from_the_learned_potentials": {"cell_angstrom": [10.5, 10.5, 27.0], "elements": "O O Si O O O O Si Si O O Si O O O Si O O Si Si Si O O Si O O O Si O O Si Si O O O O O Si Si O O O Si Si O O Si O O Si O O O O O O O O O Si O Si Si O O O O Si Si O O Si O Hf O Hf O Hf Hf O O Hf Hf O O O O Hf O O O O O O O Hf O Hf O Hf O Hf O O Hf O O Hf O O O Hf O Hf O O O O O Hf O O O Hf O O O O Hf Hf O Hf Hf Hf O O O Hf O O O O O Hf Mg O O Mg Mg Mg O O", "tags": "01110100010100111001001000001100110001001010111011101010000110101111011111221112112122221122211211111212211122222222111112111212122112122221122211111111", "positions_angstrom": [[2.293, 9.936, 7.04], [3.568, 10.341, 11.801], [7.438, 7.933, 11.814], [2.724, 5.606, 10.507], [10.026, 10.475, 7.245], [1.04, 2.657, 12.104], [7.614, 9.796, 5.936], [3.198, 8.731, 6.446], [0.568, 2.601, 8.513], [6.728, 3.991, 12.001], [9.346, 1.275, 5.148], [5.237, 10.14, 11.97], [1.461, 1.271, 8.521], [9.196, 4.045, 5.28], [7.902, 6.373, 12.277], [7.345, 6.707, 9.15], [8.156, 0.092, 9.355], [6.15, 9.936, 8.092], [1.002, 10.329, 7.94], [7.943, 4.945, 11.47], [3.392, 6.002, 7.322], [3.493, 7.612, 7.598], [8.006, 8.758, 13.254], [0.441, 7.893, 5.645], [5.853, 1.203, 6.13], [0.282, 7.858, 7.287], [1.754, 5.787, 7.388], [6.083, 5.442, 6.587], [8.45, 7.874, 8.628], [5.855, 0.343, 10.653], [0.398, 6.431, 8.097], [9.341, 2.633, 6.069], [7.952, 5.339, 9.884], [3.598, 3.022, 10.176], [2.081, 8.043, 5.373], [0.166, 2.857, 6.971], [4.703, 9.292, 5.964], [2.926, 4.277, 9.552], [6.062, 10.117, 6.475], [10.09, 9.16, 5.064], [4.475, 2.604, 12.783], [6.029, 2.026, 8.591], [4.703, 6.086, 14.774], [9.2, 10.286, 5.84], [0.202, 9.554, 9.285], [1.41, 3.865, 9.036], [2.374, 9.29, 12.459], [9.614, 5.577, 7.502], [8.82, 8.738, 11.017], [5.59, 3.692, 13.126], [9.975, 2.392, 9.75], [6.267, 6.156, 8.03], [5.674, 7.375, 14.89], [4.55, 5.86, 6.121], [5.667, 0.263, 13.42], [10.116, 6.56, 5.134], [7.469, 5.895, 5.814], [5.995, 3.833, 6.591], [8.076, 2.392, 7.049], [6.571, 0.54, 9.21], [2.079, 8.091, 11.413], [9.087, 5.544, 5.925], [10.006, 2.472, 11.38], [3.85, 4.76, 8.292], [0.796, 5.998, 12.321], [4.911, 5.029, 16.098], [6.667, 7.507, 10.368], [1.516, 6.568, 11.036], [6.465, 2.39, 7.073], [9.288, 3.972, 11.798], [0.516, 6.66, 9.685], [9.073, 9.201, 9.437], [6.34, 4.487, 18.289], [8.12, 0.093, 17.62], [4.663, 0.555, 19.926], [8.155, 1.817, 21.505], [4.961, 5.165, 13.489], [0.94, 6.245, 17.737], [2.763, 3.637, 16.499], [6.401, 2.968, 21.934], [6.343, 9.806, 18.33], [6.462, 9.178, 14.532], [9.902, 4.403, 20.403], [9.918, 9.796, 18.282], [4.663, 5.805, 19.921], [9.908, 0.526, 21.88], [1.152, 0.56, 19.922], [4.657, 7.064, 21.502], [0.991, 0.185, 15.647], [10.366, 3.024, 14.611], [9.911, 8.218, 21.932], [8.159, 8.533, 20.119], [4.66, 8.532, 20.114], [2.871, 10.311, 18.049], [9.652, 6.99, 17.562], [4.656, 1.817, 21.505], [8.171, 4.303, 16.363], [4.894, 6.19, 17.902], [1.051, 10.241, 12.724], [6.315, 3.361, 16.55], [9.391, 1.271, 12.232], [1.153, 1.818, 21.504], [6.13, 3.034, 14.566], [1.152, 3.284, 20.113], [1.155, 7.068, 21.499], [3.205, 6.568, 15.068], [6.709, 1.606, 17.337], [10.027, 3.395, 16.609], [6.412, 0.527, 21.877], [4.655, 3.279, 20.11], [2.905, 5.775, 21.865], [9.908, 9.655, 20.406], [8.151, 5.81, 19.922], [2.904, 4.398, 20.4], [8.153, 3.284, 20.115], [1.147, 5.808, 19.919], [4.679, 10.158, 15.825], [2.985, 4.89, 18.123], [4.376, 2.389, 16.837], [0.971, 1.429, 14.102], [4.081, 7.835, 17.433], [2.906, 8.215, 21.931], [1.066, 4.862, 16.228], [4.813, 0.455, 17.669], [9.953, 4.536, 18.314], [6.406, 5.775, 21.878], [2.989, 8.956, 13.886], [6.406, 8.217, 21.936], [3.056, 8.458, 15.856], [6.411, 9.65, 20.408], [8.163, 0.56, 19.924], [0.949, 0.453, 17.626], [8.152, 5.817, 17.851], [6.404, 4.402, 20.405], [9.521, 1.591, 17.225], [9.903, 2.969, 21.932], [2.906, 0.526, 21.873], [8.157, 7.065, 21.506], [2.904, 2.967, 21.93], [6.658, 7.017, 17.659], [7.733, 9.832, 15.856], [1.158, 8.535, 20.108], [9.902, 5.776, 21.875], [2.909, 9.651, 20.406], [3.058, 2.064, 11.613], [5.843, 8.64, 12.253], [1.433, 2.464, 17.31], [4.538, 1.498, 14.511], [9.527, 9.864, 12.454], [0.314, 4.397, 13.126], [2.631, 2.318, 14.7], [1.484, 7.902, 16.851]]}, "structure_after_r2SCAN": {"cell_angstrom": [10.5, 10.5, 27.0], "elements": "O O Si O O O O Si Si O O Si O O O Si O O Si Si Si O O Si O O O Si O O Si Si O O O O O Si Si O O O Si Si O O Si O O Si O O O O O O O O O Si O Si Si O O O O Si Si O O Si O Hf O Hf O Hf Hf O O Hf Hf O O O O Hf O O O O O O O Hf O Hf O Hf O Hf O O Hf O O Hf O O O Hf O Hf O O O O O Hf O O O Hf O O O O Hf Hf O Hf Hf Hf O O O Hf O O O O O Hf Mg O O Mg Mg Mg O O", "tags": "01110100010100111001001000001100110001001010111011101010000110101111011111221112112122221122211211111212211122222222111112111212122112122221122211111111", "positions_angstrom": [[2.293, 9.936, 7.04], [3.58, 10.345, 11.614], [7.433, 7.937, 11.756], [2.724, 5.563, 10.506], [10.026, 10.475, 7.245], [1.048, 2.707, 11.991], [7.614, 9.796, 5.936], [3.198, 8.731, 6.446], [0.568, 2.601, 8.513], [6.689, 4.023, 11.841], [9.346, 1.275, 5.148], [5.232, 10.15, 11.877], [1.461, 1.271, 8.521], [9.196, 4.045, 5.28], [7.89, 6.376, 12.234], [7.362, 6.73, 9.107], [8.189, 0.109, 9.307], [6.15, 9.936, 8.092], [1.002, 10.329, 7.94], [7.94, 4.968, 11.399], [3.392, 6.002, 7.322], [3.493, 7.612, 7.598], [7.982, 8.774, 13.171], [0.441, 7.893, 5.645], [5.853, 1.203, 6.13], [0.282, 7.858, 7.287], [1.754, 5.787, 7.388], [6.083, 5.442, 6.587], [8.444, 7.9, 8.563], [5.931, 0.364, 10.627], [0.398, 6.431, 8.097], [9.341, 2.633, 6.069], [8.006, 5.377, 9.824], [3.59, 2.961, 10.059], [2.081, 8.043, 5.373], [0.166, 2.857, 6.971], [4.703, 9.292, 5.964], [2.918, 4.253, 9.526], [6.062, 10.117, 6.475], [10.09, 9.16, 5.064], [4.445, 2.594, 12.609], [6.029, 2.026, 8.591], [4.597, 6.12, 14.548], [9.2, 10.286, 5.84], [0.219, 9.549, 9.271], [1.386, 3.874, 9.038], [2.401, 9.309, 12.292], [9.614, 5.577, 7.502], [8.824, 8.727, 10.952], [5.52, 3.723, 12.93], [9.944, 2.385, 9.722], [6.267, 6.156, 8.03], [5.638, 7.344, 14.701], [4.55, 5.86, 6.121], [5.62, 0.29, 13.321], [10.116, 6.56, 5.134], [7.469, 5.895, 5.814], [5.995, 3.833, 6.591], [8.076, 2.392, 7.049], [6.603, 0.553, 9.177], [2.134, 8.082, 11.285], [9.087, 5.544, 5.925], [10.003, 2.508, 11.341], [3.85, 4.76, 8.292], [0.798, 6.058, 12.291], [4.782, 5.041, 15.87], [6.664, 7.52, 10.317], [1.535, 6.564, 10.994], [6.465, 2.39, 7.073], [9.273, 3.989, 11.753], [0.51, 6.656, 9.676], [9.083, 9.208, 9.384], [6.262, 4.544, 18.051], [8.062, 0.153, 17.402], [4.594, 0.636, 19.679], [8.086, 1.898, 21.258], [4.824, 5.176, 13.268], [0.874, 6.281, 17.476], [2.693, 3.682, 16.248], [6.332, 3.049, 21.687], [6.279, 9.869, 18.096], [6.38, 9.183, 14.409], [9.832, 4.483, 20.156], [9.857, 9.851, 18.053], [4.593, 5.886, 19.674], [9.838, 0.607, 21.632], [1.082, 0.641, 19.675], [4.588, 7.145, 21.255], [1.055, 0.166, 15.434], [10.293, 3.024, 14.442], [9.841, 8.298, 21.685], [8.089, 8.614, 19.872], [4.59, 8.612, 19.867], [2.814, 10.347, 17.837], [9.583, 7.015, 17.236], [4.586, 1.898, 21.258], [8.111, 4.331, 16.148], [4.815, 6.234, 17.65], [1.073, 10.251, 12.538], [6.256, 3.414, 16.33], [9.474, 1.3, 12.271], [1.083, 1.898, 21.257], [6.094, 3.105, 14.364], [1.082, 3.365, 19.866], [1.085, 7.149, 21.252], [3.123, 6.657, 14.863], [6.651, 1.67, 17.123], [9.963, 3.43, 16.398], [6.342, 0.607, 21.63], [4.585, 3.36, 19.863], [2.835, 5.856, 21.618], [9.838, 9.735, 20.159], [8.081, 5.891, 19.675], [2.834, 4.479, 20.153], [8.083, 3.364, 19.868], [1.077, 5.889, 19.672], [4.632, 10.165, 15.657], [2.893, 4.934, 17.89], [4.308, 2.41, 16.558], [0.889, 1.44, 13.9], [3.997, 7.882, 17.228], [2.836, 8.296, 21.684], [1.002, 4.893, 15.948], [4.757, 0.526, 17.461], [9.896, 4.606, 18.078], [6.336, 5.856, 21.631], [3.039, 9.024, 13.714], [6.336, 8.297, 21.689], [2.965, 8.553, 15.688], [6.341, 9.731, 20.161], [8.094, 0.64, 19.677], [0.894, 0.5, 17.401], [8.086, 5.879, 17.59], [6.334, 4.482, 20.158], [9.485, 1.607, 16.958], [9.833, 3.05, 21.685], [2.836, 0.606, 21.626], [8.087, 7.146, 21.259], [2.834, 3.047, 21.683], [6.578, 7.06, 17.428], [7.701, 9.882, 15.655], [1.088, 8.615, 19.861], [9.832, 5.857, 21.628], [2.839, 9.731, 20.158], [3.016, 2.004, 11.479], [5.819, 8.65, 12.18], [1.378, 2.508, 17.097], [4.478, 1.553, 14.361], [9.524, 9.852, 12.383], [0.33, 4.456, 13.089], [2.538, 2.39, 14.477], [1.401, 7.968, 16.67]]}, "run_times": ["melt and quench of 2 cells with the learned potential PET-MAD, 64 runs (152 atoms): 2,771 to 5,399 s each on 4 vCPUs (AMD EPYC, Intel Xeon).", "r²SCAN relaxation, 128 runs (152 atoms): 72 to 537 s each on 16 vCPUs (AMD EPYC, Intel Xeon).", "HSE06 single point, 4 runs (152 atoms): 340 to 747 s each on 16 vCPUs (AMD EPYC, Intel Xeon)."]}